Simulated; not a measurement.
{"fragment": "cyclo[CCHCHCHCH]", "formula": "C5H4", "covered_by": "Si*, 24 in the cell, or 15.6 a nm²", "face": "NbSi₂(10-12)", "about": "Part of a network of reactions for the thermal atomic layer deposition of NbSi2 on itself. The slab was cut from the crystal at rev-vdW-DF2's lattice (a = 4.810, c = 6.607 Å), and is 7.6 Å thick, with its lowest 52% of atoms held and Si outermost. In rev-vdW-DF2 it had the lowest surface energy, by only 1 to 3%, of 24 endings of 6 low-index faces that aren't polar, each in its smallest cell, at chemical potentials midway between those of the film's equilibria with its two neighbouring solids. In rev-vdW-DF2's tests of this slab with Cl, CO and an adatom, a finer k-mesh than the energies' moved an energy of adsorption by up to 0.006 eV (0.5%), a wider cell (where the site was the same) by 0.01 eV (1.0%), and more held layers by 0.03 eV (2.5%), where the percentages are of those energies' mean size.", "method": "Plane-wave PAW DFT in our DFT code. rev-vdW-DF2 made the structures and vibrations, from starts that learned potentials proposed, and r²SCAN+rVV10, optB88-vdW and RPBE are single points on those structures. optB88-vdW is close kin to rev-vdW-DF2, so their agreement shows little. RPBE has no dispersion, so it binds large fragments too weakly, to the slab and to each other. A star marks what is adsorbed. Energies are electronic, with no zero-point energy unless they say so. PET-MAD ran with D3 dispersion. The slab is Nb27Si60, with its lowest 45 atoms held, in a cell of 1.53 nm² by 27.5 Å, with a dipole correction. Its k-mesh is 2×2 shifted for structures and 3×3 shifted for energies, which are extrapolated from a Gaussian smearing of 0.2 eV. Each energy had a search for lower electronic states. rev-vdW-DF2's also tested for a magnet, and the other methods have spin only where it found one. In a bond or a structure the slab's atoms are marked (s) and the layer's (l), and z is from the slab's highest atom under the layer alone. Atoms count as bonded within 1.22 times the sum of their covalent radii plus 0.1 Å, and hollows of different stacking aren't told apart. Wavenumbers are with the slab held still, so by the reduced mass the stretch of a bond to one of its atoms is too low, by up to about half where that atom is much the lighter. The layer is held still too, so the stretch of a heavy atom's bond to one of its light atoms can be several times too low. The layer serves as the surface. Its atoms stay near their places in the lowest arrangement found in which all touch the slab, and none of the slab's moves by over about 1.8 Å. Each energy is taken against that layer alone. Whatever the equation names is added to the whole layer. Whether such a layer would form, or last at a process's temperature, isn't tested here.", "the_layer_alone_in_rev-vdW-DF2": {"copies_by_their_bonds": {"Si to 1 Nb and 1 Si": 9, "Si to 1 Si": 5, "Si to 1 Nb and 3 Si": 3, "Si to 2 Nb and 1 Si": 2, "Si to 2 Nb and 2 Si": 2, "Si to 2 Nb and 4 Si": 1, "Si to 1 Nb and 2 Si": 1, "Si to 2 Si": 1}, "contacts_of_bonding_length_between_copies": {"Si–Si": 39}, "it_rebuilds_the_face": "It moves atoms of the slab by up to about 0.9 Å."}, "known_errors": ["Against 9 binding energies of H, O and small molecules on Ru, Rh and Ir, derived from measurements, the mean absolute error was 0.33 eV (29% of the mean size) in rev-vdW-DF2, 0.49 (43%) in r²SCAN+rVV10, 0.33 (29%) in optB88-vdW and 0.29 (25%) in RPBE. In rev-vdW-DF2, all of them were too strong. RPBE's error is mostly that of NH₃ and two alkanes, which it binds too weakly or not at all. In rev-vdW-DF2, 7 differences between them of over 0.2 eV (0.61 on average) were 25% off, and 100% had the right sign. So rev-vdW-DF2 missed our pass mark (0.2 eV and 25%, with differences under 50% off and 85% right in sign). Trends between faces are barely tested. No measured case had a halogen, a precursor or a large ligand, or was on Mo or a compound.", "That check is of clean faces. Among spectators only two values were checked, water's binding among O on Ru and CO's barrier to burning among O on Rh (with 0.44 of a layer, against the measured 0.5), and the mean absolute error was 0.18 eV (20% of the mean size) in rev-vdW-DF2, 0.33 (37%) in r²SCAN+rVV10, 0.18 (21%) in optB88-vdW and 0.27 (30%) in RPBE. These are too few for a pass.", "A lower arrangement may exist. A fragment that is no step's reactant has seldom had such a start.", "Of 161 random states and tops on covered faces, a search twice as long from another seed found one lower by over 0.1 eV for 29 (18%), by 1.12 eV at most, and only a higher one for 25. It found one for 1 of the 2 that had none.", "In 14 random cases with no spin in the narrower cells, VASP's r²SCAN+rVV10 gave the saddles' heights over their two ends within 0.008 eV of this program's on average (1.0% of their mean size), and 0.04 eV at worst."], "search": "The learned potential PET-MAD relaxed 112 starts, and then 96 changes to the lowest. Another learned potential relaxed the lowest again, with more starts. DFT relaxed 5 of the proposed structures.", "reaction": "5 CH4(g) → cyclo[CCHCHCHCH]* + 8 H2(g)", "its_energy_eV": {"covered": {"r²SCAN+rVV10": 5.74, "optB88-vdW": 4.5, "RPBE": 6.34, "signs": "agree"}, "clean": {"rev-vdW-DF2": 5.04, "r²SCAN+rVV10": 5.62, "optB88-vdW": 5.06, "RPBE": 6.61}}, "rise_from_the_clean_face_eV": {"r²SCAN+rVV10": 0.12, "optB88-vdW": -0.56, "RPBE": -0.27, "signs": "differ"}, "in_rev-vdW-DF2": {"bonded": "C to 1 Si (×2)", "bonded_on_the_clean_face": "C to 1 Nb and 1 Si; C to 1 Nb (×4)", "bonds_to_the_slab_Å": {"C1–Si(l)": [1.86], "C8–Si(l)": [1.95]}, "own_bonds_Å": {"C1–C2": 1.38, "C2–H3": 1.09, "C2–C4": 1.44, "C4–H5": 1.09, "C4–C6": 1.37, "C6–H7": 1.09, "C1–C8": 1.51, "C6–C8": 1.48, "C8–H9": 1.1}, "bader_charge_e": -1.27, "bader_charges_e": {"C1": -0.76, "C2": -0.03, "H3": 0.04, "C4": -0.03, "H5": 0.04, "C6": -0.05, "H7": 0.04, "C8": -0.58, "H9": 0.06}, "work_function_eV": {"the_layer_alone": 4.73, "with_it": 4.47}, "structure_Å": "C1 0.00 0.00 4.27; C2 -0.03 -0.76 5.41; H3 0.70 -1.53 5.68; C4 -1.21 -0.45 6.19; H5 -1.47 -0.91 7.14; C6 -1.94 0.50 5.53; H7 -2.86 0.97 5.86; C8 -1.25 0.83 4.26; H9 -1.12 1.91 4.05; Si(l) 1.01 -0.22 2.72; Si(l) -2.21 0.19 2.69"}, "doubts": ["Some of these results are doubtful; see the notes after them."], "notes_on_the_results": {"doubts": ["cyclo[CCHCHCHCH]* moves distant atoms of the slab or the layer by up to 1.37 Å, so its energy may include a change of the face itself.", "cyclo[CCHCHCHCH]* on the clean face moves an atom of the slab by 1.01 Å, so it doesn't simply lie on the face as that was cut.", "The layer itself may not last. In rev-vdW-DF2 a structure of it in which a copy rose out of contact with the slab lay 0.68 eV lower, and was set aside."]}, "run_times": ["a search for a fragment's layers with the learned potential PET-MAD (120 atoms): 4,608 s on 16 vCPUs (AMD EPYC).", "anneals by molecular dynamics, and relaxations with a learned potential, and not DFT (111 atoms): 106 s on one shared H100.", "relaxations with a learned potential, and not DFT, 2 runs (111 to 120 atoms): 2 to 25 s each on one shared H100.", "rev-vdW-DF2 relaxation of a slab in our DFT code, 13 runs (111 to 120 atoms): 88 to 778 s each on 16 vCPUs (AMD EPYC, Intel Xeon).", "rev-vdW-DF2 single point on a slab in our DFT code, with a search for lower electronic states, 4 runs (111 to 120 atoms): 32 to 625 s each on 16 vCPUs (AMD EPYC, Intel Xeon).", "a search for a fragment's poses with the learned potential PET-MAD (120 atoms): 1,695 s on 16 vCPUs (Intel Xeon).", "r²SCAN+rVV10 single point on a slab in our DFT code, with a search for lower electronic states, 2 runs (111 to 120 atoms): 381 to 578 s each on 16 vCPUs (Intel Xeon).", "optB88-vdW single point on a slab in our DFT code, with a search for lower electronic states, 2 runs (111 to 120 atoms): 96 to 296 s each on 16 vCPUs (Intel Xeon).", "RPBE single point on a slab in our DFT code, with a search for lower electronic states, 2 runs (111 to 120 atoms): 47 to 99 s each on 16 vCPUs (AMD EPYC, Intel Xeon).", "rev-vdW-DF2 force constants of an adsorbate by finite differences in our DFT code, 2 runs (120 atoms): 767 to 809 s each on 16 vCPUs (AMD EPYC, Intel Xeon)."]}